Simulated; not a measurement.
{"fragment": "CH2CCC", "formula": "C4H2", "face": "ScSi(010)", "about": "Part of a network of reactions for the thermal atomic layer deposition of ScSi on itself. The slab was cut from the crystal at rev-vdW-DF2's lattice (a = 3.975, b = 9.870, c = 3.658 Å), and is 7.6 Å thick, with its lowest 50% of atoms held and Sc and Si outermost. In rev-vdW-DF2 it had the lowest surface energy of 26 endings of 9 low-index faces that aren't polar, each in its smallest cell, at chemical potentials midway between those of the film's equilibria with its two neighbouring solids. In rev-vdW-DF2's tests of this slab with Cl, CO and an adatom, a finer k-mesh than the energies' moved an energy of adsorption by up to 0.01 eV (0.6%), a wider cell (where the site was the same) by 0.007 eV (0.3%), and more held layers by 0.02 eV (1.1%), where the percentages are of those energies' mean size. Its low work function can bring the program's warning of density in the vacuum, but 7.5 Å more vacuum moved the energies of HN(CH₃)₂, CH₃ and Br by at most 0.001 eV (0.1% of their binding).", "method": "Plane-wave PAW DFT. rev-vdW-DF2 made the structures and vibrations, from starts that learned potentials proposed, and r²SCAN+rVV10, optB88-vdW and RPBE are single points on those structures. optB88-vdW is close kin to rev-vdW-DF2, so their agreement shows little, and RPBE has no dispersion, so it binds large fragments too weakly. A star marks what is adsorbed. Each fragment is alone in its cell on a clean face, where a film that grows is crowded and rough. Energies are electronic, with no zero-point energy unless they say so. The slab is Sc32Si32, with its lowest 32 atoms held, in a cell of 1.16 nm² by 25 Å, with a dipole correction. Its k-mesh is 2×2 shifted for structures and 3×3 for energies, which are extrapolated from a Gaussian smearing of 0.2 eV. Each energy had a search for lower electronic states. rev-vdW-DF2's also tested for a magnet, and the other methods have spin only where it found one. Free molecules and solids were relaxed in rev-vdW-DF2 too, in cells and meshes of their own, and each method has one cutoff for them and the slab. Atoms count as bonded within 1.22 times the sum of their covalent radii plus 0.1 Å, and hollows of different stacking aren't told apart. Wavenumbers are with the slab held still, so by the reduced mass the stretch of a bond to one of its atoms is too low, by up to about half where that atom is much the lighter.", "search": "The learned potential PET-MAD relaxed 112 starts, which were made by docking it at random sites. It then tried 64 changes to the lowest. Another learned potential relaxed 144 more starts. DFT relaxed 5 of the proposed structures.", "known_errors": ["Against 9 binding energies of H, O and small molecules on Ru, Rh and Ir, derived from measurements, the mean absolute error was 0.33 eV (29% of the mean size) in rev-vdW-DF2, 0.49 (43%) in r²SCAN+rVV10, 0.33 (29%) in optB88-vdW and 0.29 (25%) in RPBE. In rev-vdW-DF2, all of them were too strong. RPBE's error is mostly that of NH₃ and two alkanes, which it binds too weakly or not at all. In rev-vdW-DF2, 7 differences between them of over 0.2 eV (0.61 on average) were 25% off, and 100% had the right sign. So rev-vdW-DF2 missed our pass mark (0.2 eV and 25%, with differences under 50% off and 85% right in sign). Trends between faces are barely tested. No measured case had a halogen, a precursor or a large ligand, or was on Mo or a compound.", "A random 75 early fragments were searched again, about three times as hard and from another seed. In rev-vdW-DF2 that found a state over 0.1 eV lower (3% of a mean formation energy) in 6 of them, by at most 0.8 eV. The larger ones among them had had about 50 to 65 starts on PET-MAD, where later ones have 112."], "first_starts_that_became_something_else_on_PET-MAD": {"cyclo[C(CH2)CC]*": 1}, "formation_energy_eV": {"reaction": "4 CH4(g) → CH2CCC* + 7 H2(g)", "rev-vdW-DF2": 5.47, "r²SCAN+rVV10": 6.11, "optB88-vdW": 5.34, "RPBE": 6.59, "range": "1.25 eV, 21% of their mean size (0.77 eV without RPBE)", "signs": "agree"}, "in_rev-vdW-DF2": {"bonded": "C to 2 Sc and 1 Si; C to 2 Sc (×2); C to 1 Sc", "bonds_to_the_slab_Å": {"C1–Si(s)": [1.94], "C1–Sc(s)": [2.21, 2.5], "C2–Sc(s)": [2.42, 2.55], "C3–Sc(s)": [2.38, 2.58], "C4–Sc(s)": [2.41]}, "own_bonds_Å": {"C1–C2": 1.37, "C2–C3": 1.3, "C3–C4": 1.43, "C4–H5": 1.1, "C4–H6": 1.1}, "bader_charge_e": -2.35, "bader_charges_e": {"C1": -1.18, "C2": -0.52, "C3": -0.34, "C4": -0.28, "H5": 0.01, "H6": -0.04}, "work_function_eV": {"clean": 2.93, "with_it": 3.4}, "d_band_centre_of_the_bonded_atoms_when_clean_eV": 1.38, "largest_move_of_a_slab_atom_Å": 0.4, "wavenumbers_cm-1": "120 161 215 233 303 314 431 484 506 555 788 872 1024 1254 1384 1757 2918 2974", "poses_and_their_eV_above_it_on_the_structures_mesh": [["C to 3 Sc and 1 Si; C to 2 Sc (×2); C to 1 Sc", 0.0], ["C to 2 Sc and 1 Si; C to 2 Sc (×2); C to 1 Sc", 0.0], ["C to 2 Sc (×2); C to 1 Sc (×2)", 0.2], ["C to 2 Sc (×2); C to 1 Sc (×2)", 0.23], ["C to 2 Sc (×3); C to 1 Sc", 0.36]], "structure_Å": "C1 0.00 0.00 1.04; C2 -0.36 -1.20 1.59; C3 -1.11 -2.24 1.86; C4 -1.03 -3.63 2.18; H5 -0.31 -3.92 2.96; H6 -2.00 -4.14 2.32; Si(s) 0.22 -0.52 -0.81; Sc(s) -0.01 2.00 0.10; Sc(s) -2.28 -0.61 0.23; Sc(s) 0.23 -3.23 0.17"}, "run_times": ["a search for a fragment's poses with the learned potential PET-MAD (70 atoms): 423 s on 16 vCPUs (AMD EPYC).", "relaxations with a learned potential, and not DFT (70 atoms): 19 s on one shared H100.", "rev-vdW-DF2 relaxation of a slab, 6 runs (64 to 70 atoms): 66 to 155 s each on 16 vCPUs (AMD EPYC, Intel Xeon).", "rev-vdW-DF2 single point on a slab, with a search for lower electronic states, 4 runs (64 to 70 atoms): 26 to 288 s each on 16 vCPUs (AMD EPYC, Intel Xeon).", "r²SCAN+rVV10 single point on a slab, with a search for lower electronic states, 2 runs (64 to 70 atoms): 99 to 223 s each on 16 vCPUs (AMD EPYC, Intel Xeon).", "optB88-vdW single point on a slab, with a search for lower electronic states, 2 runs (64 to 70 atoms): 34 to 43 s each on 16 vCPUs (AMD EPYC).", "RPBE single point on a slab, with a search for lower electronic states, 2 runs (64 to 70 atoms): 37 to 48 s each on 16 vCPUs (AMD EPYC, Intel Xeon).", "rev-vdW-DF2 force constants of an adsorbate by finite differences in the DFT code (70 atoms): 486 s on 16 vCPUs (AMD EPYC)."]}